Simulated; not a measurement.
{"material": "WRh₃ on 6H-SiC(0001)", "family": "contacts to silicon carbide", "design": {"semiconductor": "6H-SiC", "face": "(0001)", "contact": "WRh3"}, "name": "WRh₃ on 6H-SiC(0001)", "semiconductor": "6H-SiC", "semiconductor_face": "(0001)", "contact": "WRh3", "contact_structure": "relaxed from COD 1523678", "contact_space_group": "P6_3/mmc", "spin": "none, so any magnetic order is left out", "terminating_element": null, "segregated_element": null, "method": "Periodic cells of alternating semiconductor and contact, each with two interfaces and its own orientation of the contact, which takes the strain. The learned potential PET-MAD chose each cell's endings and arrangement. Our DFT code then relaxed all but the semiconductor's middle in r²SCAN (PAW, 480 eV). A barrier joins r²SCAN's Fermi level to the bulk's HSE06 band edges through the electrostatic potential in that middle, with spin–orbit coupling in the valence edge. It is the named face's, and the interface energy is the mean of that face's and the opposite one's. The interface energy is against the bulk semiconductor and the strained contact, whose strain energy is the learned potential's, at the chemical potentials given, which are in the middle of any range that is left free, and against the pure element for any added atoms. That with no reservoir has each cell at the potentials that favour it least, of those that the two crystals allow. A relaxation has settled once its forces are under 0.12 eV/Å and the next step promises under 0.03 eV, or once they are under 0.35 eV/Å and two steps have gained under 0.03 eV.", "check_against_measurements": {"summary": "This method failed its comparison with measurements on such contacts. Against 8 published barriers of cleanly laid or reacted contacts on bare 6H-SiC, it was 0.39 eV off (root mean square), and 0.18 eV too high on average. Seven more, on oxygen-covered 3C-SiC, were 0.71 eV too low. Over all 15, the difference between two contacts was 0.51 eV off, which is worse than the 0.41 eV of predicting none, and had the right sign in only 12 of 23 pairs that differ by 0.2 eV or more. Most compounds, and interface energies, are unchecked. The calculated gaps are 0.11 to 0.14 eV under the measured ones in Hara's thesis (Kyoto University). So these values are this method's, and aren't known to be a real contact's.", "properties": {}}, "notes": ["with one cell, the barrier is that of the arrangement found, and another search could give a different one", "on this polar face the barrier is rough, as the potential's slope in the semiconductor's middle is followed in a straight line to the face", "every interface is clean and at 0 K; the search lets the outer 3 to 4 Å of each crystal mix, which for a reactive metal can take up most or all of the contact, as that may be only 11 Å thick", "the search is short and can miss the lowest arrangement, and the barriers have no image lowering or band bending", "the k-mesh is shifted to leave out the zone's centre, so states at a band's very edge aren't sampled; a negative barrier means that the Fermi level lies in the band, and its size is rough", "VASP supplied the band edges' small steps from the k-mesh to the true extrema, and the spin–orbit shift", "the search could add or remove outer atoms, so the element that meets the contact needn't be the one that usually ends this face"], "electron_barrier_eV": 1.65, "hole_barrier_eV": 1.26, "hse06_band_gap_eV": 2.91, "interface_energy_J_per_m2": 0.24, "interface_energy_with_no_reservoir_J_per_m2": 1.19, "values_are": "means over the cells", "cells_without_a_result": 0, "barrier_standard_error_eV": 0.27, "barrier_standard_error_is": "from the 0.27 eV by which such a contact's cells usually scatter", "chemical_potentials_against_the_elements_eV": {"Si": -0.36, "C": -0.36, "W": -0.56, "Rh": -0.19}, "cells": [{"contact_face": "(0001)", "contact_strains_percent": [-2.5, -2.5], "area_angstrom2": 24.6, "formula": "C24Rh21Si29W5", "electron_barrier_eV": 1.65, "hole_barrier_eV": 1.26, "interface_energy_J_per_m2": 0.24, "rough_electron_barrier_at_the_opposite_face_eV": 0.81, "k_mesh": [6, 6, 1], "largest_force_eV_per_angstrom": 0.111, "relaxation_settled": true, "thickest_mixed_layer_angstrom": 0.8, "contact_atoms": 26, "contact_atoms_over_3.6_angstrom_from_the_semiconductors": 13, "structure_from_the_learned_potential": {"lattice_angstrom": [[0.0, 5.329, 0.0], [-4.615, -2.664, 0.0], [-1.529, -2.663, 37.694]], "species": ["Rh", "Rh", "Rh", "W", "Si", "Rh", "Rh", "Rh", "Si", "Si", "Si", "C", "C", "C", "Si", "Si", "Si", "C", "C", "C", "Si", "Si", "Si", "C", "C", "C", "Si", "Si", "Si", "C", "C", "C", "Si", "Si", "Si", "C", "C", "C", "Si", "Si", "Si", "C", "C", "C", "Si", "Si", "Si", "C", "C", "C", "Si", "Si", "Si", "C", "C", "C", "Si", "Si", "Si", "Rh", "Rh", "Rh", "Si", "Rh", "Rh", "Rh", "W", "Rh", "Rh", "Rh", "W", "Rh", "Rh", "Rh", "W", "Rh", "Rh", "Rh", "W"], "cartesian_positions_angstrom": [[-0.041, 0.952, -13.813], [-2.339, 2.153, -13.815], [-2.231, -0.439, -13.81], [-4.614, 0.889, -13.732], [-3.077, -1.776, -12.055], [-3.075, 0.448, -11.314], [-0.39, -0.222, -11.313], [-1.152, 2.439, -11.315], [-3.095, 2.104, -9.731], [-1.816, 4.261, -9.732], [-4.324, -1.04, -9.732], [-3.082, 1.781, -7.868], [-1.542, 4.434, -7.868], [-4.609, -0.888, -7.868], [-1.535, 2.66, -7.237], [-3.076, 0.004, -7.236], [-0.007, -0.002, -7.237], [-3.077, 0.003, -5.348], [-0.005, -0.001, -5.348], [-1.538, 2.661, -5.348], [0.0, 1.776, -4.715], [-1.54, 4.439, -4.715], [-3.078, 1.777, -4.715], [0.0, 1.776, -2.831], [-1.538, 4.441, -2.831], [-3.077, 1.776, -2.831], [-1.538, 0.888, -2.204], [-3.077, -1.776, -2.204], [0.0, 3.553, -2.204], [-1.538, 0.888, -0.317], [-3.077, -1.776, -0.317], [0.0, 3.553, -0.317], [-3.077, 0.0, 0.314], [0.0, 0.0, 0.314], [-1.538, 2.664, 0.314], [-3.077, 0.0, 2.206], [0.0, 0.0, 2.206], [-1.538, 2.664, 2.206], [-1.538, 0.888, 2.831], [-3.077, -1.776, 2.831], [0.0, 3.553, 2.831], [-1.539, 0.89, 4.717], [-3.077, -1.775, 4.717], [-0.0, 3.554, 4.718], [-0.0, 1.776, 5.349], [-1.539, 4.442, 5.349], [-3.076, 1.778, 5.349], [-4.616, -0.889, 7.234], [-3.075, 1.778, 7.234], [-1.541, 4.444, 7.234], [-4.615, 2.662, 7.871], [-3.082, 0.003, 7.871], [-1.536, 2.669, 7.871], [-4.612, 2.65, 9.764], [-3.093, 0.006, 9.764], [-1.527, 2.678, 9.765], [-3.056, 1.78, 10.424], [-0.01, 1.758, 10.426], [-1.551, -0.868, 10.427], [-2.561, 2.074, 12.73], [-4.598, -1.469, 12.734], [-2.039, -0.598, 12.734], [-4.603, 0.892, 12.975], [-3.913, 2.286, 15.021], [-1.546, 3.451, 15.024], [-3.739, -0.411, 15.028], [-1.527, 0.886, 15.014], [-0.765, 4.874, 17.233], [-0.743, 2.22, 17.235], [-3.071, 0.903, 17.236], [-3.066, 3.555, 17.252], [-3.837, 2.216, 19.456], [-1.522, 3.556, 19.455], [-3.839, -0.438, 19.456], [-1.527, 0.89, 19.466], [-0.745, 4.894, 21.702], [-0.77, 2.232, 21.702], [-3.068, 0.878, 21.701], [-3.067, 3.557, 21.6]]}, "structure_relaxed_in_r2scan": {"lattice_angstrom": [[0.0, 5.329, 0.0], [-4.615, -2.664, 0.0], [-1.531, -2.659, 37.669]], "species": ["Rh", "Rh", "Rh", "W", "Si", "Rh", "Rh", "Rh", "Si", "Si", "Si", "C", "C", "C", "Si", "Si", "Si", "C", "C", "C", "Si", "Si", "Si", "C", "C", "C", "Si", "Si", "Si", "C", "C", "C", "Si", "Si", "Si", "C", "C", "C", "Si", "Si", "Si", "C", "C", "C", "Si", "Si", "Si", "C", "C", "C", "Si", "Si", "Si", "C", "C", "C", "Si", "Si", "Si", "Rh", "Rh", "Rh", "Si", "Rh", "Rh", "Rh", "W", "Rh", "Rh", "Rh", "W", "Rh", "Rh", "Rh", "W", "Rh", "Rh", "Rh", "W"], "cartesian_positions_angstrom": [[-0.043, 0.949, -13.818], [-2.336, 2.146, -13.814], [-2.222, -0.438, -13.807], [-4.608, 0.885, -13.716], [-3.078, -1.775, -12.078], [-3.069, 0.454, -11.302], [-0.396, -0.216, -11.301], [-1.154, 2.437, -11.298], [-3.109, 2.118, -9.732], [-1.82, 4.246, -9.732], [-4.305, -1.029, -9.732], [-3.08, 1.786, -7.868], [-1.543, 4.436, -7.868], [-4.606, -0.887, -7.868], [-1.535, 2.664, -7.237], [-3.075, 0.006, -7.237], [-0.004, 0.002, -7.237], [-3.076, 0.003, -5.346], [-0.003, -0.001, -5.346], [-1.536, 2.662, -5.346], [0.0, 1.776, -4.716], [-1.539, 4.441, -4.716], [-3.077, 1.777, -4.716], [0.0, 1.776, -2.831], [-1.538, 4.441, -2.831], [-3.077, 1.776, -2.831], [-1.538, 0.888, -2.204], [-3.077, -1.776, -2.204], [0.0, 3.553, -2.204], [-1.538, 0.888, -0.317], [-3.077, -1.776, -0.317], [0.0, 3.553, -0.317], [-3.077, 0.0, 0.314], [0.0, 0.0, 0.314], [-1.538, 2.664, 0.314], [-3.077, 0.0, 2.206], [0.0, 0.0, 2.206], [-1.538, 2.664, 2.206], [-1.538, 0.888, 2.831], [-3.077, -1.776, 2.831], [0.0, 3.553, 2.831], [-1.54, 0.889, 4.715], [-3.078, -1.776, 4.717], [-0.001, 3.553, 4.717], [-0.002, 1.776, 5.349], [-1.54, 4.443, 5.349], [-3.077, 1.777, 5.349], [-4.619, -0.889, 7.235], [-3.076, 1.778, 7.235], [-1.542, 4.445, 7.236], [-4.614, 2.662, 7.871], [-3.084, 0.0, 7.872], [-1.539, 2.671, 7.873], [-4.611, 2.651, 9.766], [-3.098, 0.003, 9.768], [-1.532, 2.683, 9.771], [-3.062, 1.774, 10.418], [-0.018, 1.763, 10.422], [-1.548, -0.863, 10.425], [-2.56, 2.081, 12.73], [-4.597, -1.466, 12.738], [-2.031, -0.6, 12.743], [-4.598, 0.892, 12.959], [-3.92, 2.296, 15.018], [-1.546, 3.44, 15.029], [-3.726, -0.406, 15.022], [-1.531, 0.892, 14.96], [-0.767, 4.877, 17.228], [-0.744, 2.213, 17.227], [-3.066, 0.898, 17.228], [-3.064, 3.55, 17.218], [-3.833, 2.218, 19.44], [-1.521, 3.555, 19.445], [-3.836, -0.439, 19.445], [-1.524, 0.89, 19.44], [-0.741, 4.9, 21.677], [-0.769, 2.231, 21.679], [-3.059, 0.87, 21.681], [-3.064, 3.551, 21.596]]}}], "notes_on_the_results": {"notes": ["the search could add or remove atoms at the chemical potentials given, as if from a reservoir, and the interface energy includes what that gained; had the two crystals been their only source, with pure elements left over, the same cells would give 1.19 J/m², or less if those elements reacted in turn"]}, "run_times": ["structure search with the learned potential PET-MAD, 2 runs (79 to 156 atoms): 322 to 828 s each on 16 vCPUs (AMD EPYC, Intel Xeon).", "r²SCAN relaxation in our DFT code (79 atoms): 64 s on 16 vCPUs (AMD EPYC).", "r²SCAN single point in our DFT code (79 atoms): 146 s on 16 vCPUs (AMD EPYC)."]}